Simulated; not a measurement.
{"formula": "Ca4MgZnGa2", "space_group": "R-3m", "property": "electric field gradients and quadrupole couplings", "method": {"name": "r²SCAN", "program": "dft", "known_error": "In our tests on 74 crystals, 83 quadrupole couplings of various elements lay typically 10% from the measured ones, and within 25% four times in five, though small ones can be far off."}, "notes": ["The gradients are for atoms at rest. Vzz is the tensor's principal value of largest size. A coupling is the size of eQVzz/h, for the isotope's tabulated quadrupole moment Q (Stone, IAEA, INDC(NDS)-0833, 2021). A site's number counts its element's sites in the structure's order."], "structure": {"cell": {"a": 5.243, "c": 25.686}, "sites": [["Ca", "6c", 0, 0, 0.1296], ["Ca", "6c", 0, 0, 0.3803], ["Mg", "3a", 0, 0, 0], ["Zn", "3b", 0, 0, 0.5], ["Ga", "6c", 0, 0, 0.2557]], "relaxed_in": "r²SCAN", "starting_structure": "a calculated one from the Alexandria database"}, "values": {"sites": {"Ca1": {"Vzz_1e21_V_per_m2": -0.08, "asymmetry": 0.0, "isotope": "43Ca", "quadrupole_coupling_size_MHz": 0.077, "highest_NQR_line_MHz": 0.016}, "Ca2": {"Vzz_1e21_V_per_m2": 0.0}, "Mg": {"Vzz_1e21_V_per_m2": -0.16, "asymmetry": 0.0, "isotope": "25Mg", "quadrupole_coupling_size_MHz": 0.772, "highest_NQR_line_MHz": 0.232}, "Zn": {"Vzz_1e21_V_per_m2": 0.89, "asymmetry": 0.0, "isotope": "67Zn", "quadrupole_coupling_size_MHz": 2.61, "highest_NQR_line_MHz": 0.784}, "Ga": {"Vzz_1e21_V_per_m2": 0.46, "asymmetry": 0.0, "Vzz_axis": "along c (towards a neighbouring Ca)", "isotope": "69Ga", "quadrupole_coupling_size_MHz": 1.89, "highest_NQR_line_MHz": 0.946}}}, "ground_state": {"method": "r²SCAN", "program": "dft", "energy_above_hull_meV_per_atom": 33, "magnetic_order": "none"}, "notes_on_the_results": {"notes": ["By Löwdin's projections, Ga's p orbital along the axis of Vzz holds 0.98 electrons, and the two across it 1.00 each on average. These counts move charge from anions to cations, so they compare only between sites with like neighbours, and to about 0.03 electron. In our tests an imbalance of under 0.2 electron followed the gradient poorly.", "At Ca2, Vzz is under 0.005 in size, and is counted as zero.", "At Ca1, Mg and Zn, a coarser mesh of k-points may change the gradient by up to a quarter, or by 0.04 × 10²¹ V/m² where it is small."]}, "run_times": {"this_property": ["r²SCAN single point with electric field gradients (8 atoms, 2,048 k-points): 11 s on 16 vCPUs (AMD EPYC).", "r²SCAN single point with electric field gradients (8 atoms, 864 k-points): 18 s on 4 vCPUs (AMD EPYC).", "r²SCAN single point (8 atoms, 500 k-points): 18 s on 4 vCPUs (AMD EPYC).", "Together these used 5.3 vCPU-minutes."]}}